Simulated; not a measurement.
{"reaction": "TaHCl4 → TaCl3 + HCl", "what": "Reductive elimination of H–Cl from tetrachlorohydridotantalum, in the gas", "about": "Each species is calculated as one uncharged molecule in vacuum, in its lowest form found, whatever its form in a real solid, liquid or vapour. Molecules are chosen to fill series, and some have never been made.", "series": ["Reductive elimination of H–Cl from MHCl4, in the gas", "Reductive elimination of H–X from TaHX4, in the gas"], "method": {"program": "The DFT code, in Gaussian basis sets, with all electrons and scalar relativity (X2C).", "structures": "Shapes, conformers and spins were searched with the learned potential OrbMol-v2. The lowest few of each spin were then relaxed in PBE0-D3(BJ), which also gave the harmonic vibrations. That used x2c-TZVPPall on C and H, and the energies' basis on other atoms.", "energies": "Single points on those structures, each with a search for lower electronic states, in x2c-TZVPPall (quadruple zeta from K on) with added diffuse functions, and with no counterpoise correction. Open shells are unrestricted, and so is a singlet where that lowers it. Each species has the spin that is lowest in ωB97M-V, which is the main method. ωB97M(2) is a double hybrid. Its second-order term can fail badly for a partly filled d shell, above all in the first row.", "CCSD(T)": "On restricted Hartree–Fock orbitals, in x2c-TZVPPall, plus MP2's change on going to x2c-QZVPPall with added diffuse functions. Hf to Hg instead have cc-pwCVTZ-PP and cc-pwCVQZ-PP, with core potentials. The valence is correlated, with any shells just under it, and the rest is frozen. It isn't extrapolated to a complete basis.", "thermal_terms": "An ideal gas at 1 bar, of rigid rotors with PBE0-D3(BJ)'s unscaled harmonic vibrations. The entropy of modes under about 100 cm⁻¹ is damped by Grimme's formula. Only one conformer counts, so entropies and free energies of floppy molecules are rough. All the methods share these terms, and the spin–orbit shift.", "charges_and_bond_orders": "Intrinsic charges and spin populations come from the DFT code's own form of intrinsic atomic orbitals, and bond orders are Wiberg–Mayer indices in similar orbitals.", "spin_orbit_coupling": "Its shift is that of self-consistent two-component PBE0, in a triple-zeta basis with spin–orbit core potentials on heavy atoms. A light degenerate radical has its first-order lowering instead, and a free F, Cl or Br atom has its hydride's shift plus that lowering (an atom's from the DFT code's built-in PBE atom)."}, "check_against_measurements": "This reaction counts as unchecked, as the check had too few cases like it. On 16 measured enthalpies of reductive elimination (of H2, CH4, SiH4 or a halogen, mostly from groups 13 and 14), ωB97M-V is off by a mean of 11 kJ/mol (3.7%), and passes the marks that were set beforehand.", "check_of_the_search": "Of 139 random reactions that were searched again, with 2.5 times the effort and other random starts, 0 of 263 species and 2 of 32 saddles came out over 4 kJ/mol lower. The largest fall in a barrier was 41 kJ/mol (13%). The reaction enthalpies moved by a mean of 0.1 kJ/mol (0.04%). That leaves out 1 whose repeat hadn't ended.", "doubts": ["Some of these results are doubtful; see the notes after them."], "products_less_reactants": {"enthalpy_at_298_K_kJ_per_mol": {"ωB97M-V": 223.0, "PBE0-D3(BJ)": 244.9, "r²SCAN-D4": 252.5, "ωB97M(2)": 236.4, "CCSD(T)": 228.9}, "agreement": "The 5 values agree on its sign. They span 29 kJ/mol, or 13% of ωB97M-V's.", "its_parts_kJ_per_mol": {"ωB97M-V electronic energy": 239.4, "spin–orbit shift": -13.2, "PBE0-D3(BJ) zero-point energy": -7.7, "heating to 298 K": 4.4}, "PBE0-D3(BJ)_entropy_at_298_K_J_per_mol_K": 148, "ωB97M-V_Gibbs_energy_at_1_bar_kJ_per_mol": {"298 K": 179, "500 K": 150, "700 K": 121}, "D3(BJ)_dispersion's_part_of_PBE0's_value_kJ_per_mol": 10.6}, "barrier": {"path": "One step, in the reactant's spin, in which a hydrogen moves from the centre to the ligand, which leaves. No other mechanism was searched, and one may be faster.", "search": "It's the lowest found in 16 tries with the learned potential OrbMol-v2, refined in PBE0-D3(BJ). It was followed downhill to both sides in PBE0-D3(BJ) too.", "check_against_measurements": "This reaction counts as unchecked, as the check had too few cases like it. A check on 9 measured activation energies (of β-hydride elimination from alkyls of B, Al and Ga, and of the decay of SiH4, Si2H6 and GeH4) missed its marks, as only 5 gave a saddle in PBE0. With ωB97M-V added for such saddles, 9 of the same cases give one, and ωB97M-V is off by a mean of 10 kJ/mol (6.3%), and most on Si2H6, whose saddle lies under its products. Its changes between like molecules are 83% off, and too few are clear for a verdict.", "from_the_separate_reactants_to_the_saddle_without_tunnelling": {"enthalpy_at_298_K_kJ_per_mol": {"ωB97M-V": 236.2, "PBE0-D3(BJ)": 241.2, "r²SCAN-D4": 242.8, "ωB97M(2)": 241.6, "CCSD(T)": 236.8}, "agreement": "The 5 values agree on its sign. They span 7 kJ/mol, or 3% of ωB97M-V's.", "its_parts_kJ_per_mol": {"ωB97M-V electronic energy": 250.6, "spin–orbit shift": -7.1, "PBE0-D3(BJ) zero-point energy": -8.0, "heating to 298 K": 0.7}, "PBE0-D3(BJ)_entropy_at_298_K_J_per_mol_K": 20, "ωB97M-V_Gibbs_energy_at_1_bar_kJ_per_mol": {"298 K": 230, "500 K": 229, "700 K": 228}, "D3(BJ)_dispersion's_part_of_PBE0's_value_kJ_per_mol": 1.9}, "saddle_in_PBE0-D3(BJ)": {"imaginary_wavenumber_cm⁻¹": 139, "breaking": [{"bond": "Ta–H", "length_Å": 2.147, "order": 0.28}, {"bond": "Ta–Cl", "length_Å": 3.224, "order": 0.25}], "forming": [{"bond": "Cl–H", "length_Å": 1.391, "order": 0.68}], "moving_hydrogen's_intrinsic_charge_e": 0.13, "centre's_intrinsic_charge_e": 0.9, "atoms_Å": "Ta 0.000 0.000 0.000; H 0.424 2.096 -0.200; Cl 2.043 -0.305 0.867; Cl -1.914 0.495 1.050; Cl -0.274 -1.020 -1.959; Cl 0.650 3.060 0.776"}}, "rates": {"method": "Transition-state theory for this one path, with no tunnelling or recrossing. It's capped where the step or its reverse would outrun the collisions of hard spheres 5 Å across. It's the forward rate alone, in the high-pressure limit, so a small molecule at a reactor's pressure can be far slower, and a surface far faster. The rates aren't checked against measurements, and an error of 10 kJ/mol changes one 8-fold at 300 °C. The methods share their entropies, whose error can be tenfold too, and isn't in the spread.", "200 °C": {"log10_of_the_rate_per_s": {"ωB97M-V": -12.3, "PBE0-D3(BJ)": -12.8, "r²SCAN-D4": -13.0, "ωB97M(2)": -12.8, "CCSD(T)": -12.3}, "spread_across_methods_in_powers_of_ten": 0.7, "in_ωB97M-V": {"set_by": "the saddle", "ΔH_kJ_per_mol": 236, "log10_of_the_prefactor_of_exp(−ΔH/RT)_per_s": 13.7}}, "300 °C": {"log10_of_the_rate_per_s": {"ωB97M-V": -7.7, "PBE0-D3(BJ)": -8.2, "r²SCAN-D4": -8.3, "ωB97M(2)": -8.2, "CCSD(T)": -7.8}, "spread_across_methods_in_powers_of_ten": 0.6, "in_ωB97M-V": {"set_by": "the saddle", "ΔH_kJ_per_mol": 235, "log10_of_the_prefactor_of_exp(−ΔH/RT)_per_s": 13.7}}, "400 °C": {"log10_of_the_rate_per_s": {"ωB97M-V": -4.5, "PBE0-D3(BJ)": -4.9, "r²SCAN-D4": -5.0, "ωB97M(2)": -5.0, "CCSD(T)": -4.6}, "spread_across_methods_in_powers_of_ten": 0.5, "in_ωB97M-V": {"set_by": "the saddle", "ΔH_kJ_per_mol": 235, "log10_of_the_prefactor_of_exp(−ΔH/RT)_per_s": 13.7}}}, "species": [{"species": "TaHCl4", "name": "tetrachlorohydridotantalum", "formula": "HCl4Ta", "spin": "singlet", "starts_relaxed": {"by the learned potential": 16, "by DFT, until clearly higher": 3}, "in_PBE0-D3(BJ)": {"bonds_to_the_centre": [{"ligand": "H", "count": 1, "distances_Å": {"Ta–H": 1.722}, "bond_order": 0.84, "relaxed_force_constant_N_per_m": 228, "ligand's_intrinsic_charge_e": -0.16}, {"ligand": "Cl", "count": 2, "distances_Å": {"Ta–Cl": 2.29}, "bond_order": 1.01, "relaxed_force_constant_N_per_m": 252, "ligand's_intrinsic_charge_e": -0.28}, {"ligand": "Cl", "count": 2, "distances_Å": {"Ta–Cl": 2.26}, "bond_order": 1.07, "relaxed_force_constant_N_per_m": 268, "ligand's_intrinsic_charge_e": -0.25}], "angles_degrees": {"Cl–Ta–Cl": [96, 122, 157], "Cl–Ta–H": [78, 119]}, "centre's_charge_e": {"intrinsic": 1.21, "Bader": 2.47}, "dipole_moment_D": 0.45, "highest_filled_level_eV": -8.66, "orbital_gap_eV": 5.42, "zero_point_energy_kJ_per_mol": 33.9, "entropy_at_298_K_J_per_mol_K": 381, "strongest_harmonic_infrared_bands_[cm⁻¹,km/mol]": [[368, 20], [383, 256], [409, 11], [906, 17], [1986, 88]], "atoms_Å": "Ta 0.000 0.000 0.000; H 0.245 1.136 -1.271; Cl 2.252 -0.191 -0.365; Cl -2.119 0.804 -0.321; Cl -0.493 -2.144 -0.519; Cl 0.180 0.693 2.144"}}, {"species": "TaCl3", "name": "tantalum trichloride", "formula": "Cl3Ta", "spin": "singlet", "⟨S²⟩_in_ωB97M-V": 0.44, "spins_tried": ["singlet", "triplet"], "electronic_energies_of_other_low_spins_over_this_one_kJ_per_mol": {"triplet": {"ωB97M-V": 8.2, "PBE0-D3(BJ)": -4.2, "r²SCAN-D4": 2.1, "ωB97M(2)": 6.4}}, "starts_relaxed": {"by the learned potential": 34, "by DFT, until clearly higher": 10}, "in_PBE0-D3(BJ)": {"bonds_to_the_centre": [{"ligand": "Cl", "count": 3, "distances_Å": {"Ta–Cl": 2.247}, "bond_order": 1.11, "relaxed_force_constant_N_per_m": 217, "ligand's_intrinsic_charge_e": -0.28}], "angles_degrees": {"Cl–Ta–Cl": [115, 122, 123]}, "centre's_charge_e": {"intrinsic": 0.83, "Bader": 1.73}, "centre's_intrinsic_spin_population": 0.0, "dipole_moment_D": 0.36, "highest_filled_level_eV": -5.91, "orbital_gap_eV": 3.3, "zero_point_energy_kJ_per_mol": 8.3, "entropy_at_298_K_J_per_mol_K": 343, "strongest_harmonic_infrared_bands_[cm⁻¹,km/mol]": [[380, 133], [422, 80]], "atoms_Å": "Ta 0.000 0.000 0.000; Cl 1.040 -1.397 -1.421; Cl 0.036 2.222 -0.263; Cl -1.074 -1.008 1.697"}}, {"species": "HCl", "name": "hydrogen chloride", "formula": "HCl", "smiles": "Cl", "spin": "singlet"}], "notes_on_the_results": {"doubts": ["In ωB97M-V, TaCl3 is a mixture of spins (⟨S²⟩ is 0.44, against 0.00 for a pure singlet), and its energy isn't corrected for that.", "The methods disagree on the spin of TaCl3: the triplet is lower in PBE0-D3(BJ). Every value is for the singlet.", "The DFT code warned of the saddle in ωB97M-V (changed spin), so that method's value is less sure.", "The DFT code warned of the saddle in ωB97M(2) (changed spin), so that method's value is less sure.", "The DFT code warned of the saddle in r²SCAN-D4 (changed spin), so that method's value is less sure."]}, "run_times": ["search over shapes, conformers and spins, with the learned potential OrbMol-v2, 3 runs (2 to 6 atoms): 9 to 24 s each on 4 vCPUs (AMD EPYC).", "PBE0-D3(BJ) relaxations and vibrations, in the DFT code, 3 runs (2 to 6 atoms): 4 to 2,291 s each on 4 vCPUs (AMD EPYC).", "single points in four functionals, with PBE0's charges and bond orders, in the DFT code, 5 runs (2 to 6 atoms): 8 to 233 s each on 4 vCPUs (AMD EPYC).", "PBE0 single points without and with spin–orbit coupling, in the DFT code, 4 runs (2 to 6 atoms): 3 to 103 s each on 4 vCPUs (AMD EPYC).", "CCSD(T) in a triple-zeta basis, and MP2 in a quadruple-zeta one, in the DFT code, 2 runs (6 atoms): 32 to 56 s each on 16 vCPUs (AMD EPYC).", "CCSD(T) in a triple-zeta basis, and MP2 in a quadruple-zeta one, in the DFT code (4 atoms): 31 s on 8 vCPUs (AMD EPYC).", "CCSD(T) in a triple-zeta basis, and MP2 in a quadruple-zeta one, in the DFT code (2 atoms): 3 s on 4 vCPUs (AMD EPYC).", "search for the saddle point, with the learned potential OrbMol-v2 (6 atoms): 60 s on 4 vCPUs (AMD EPYC).", "PBE0-D3(BJ) saddle search and vibrations, in the DFT code (6 atoms): 1,656 s on 4 vCPUs (AMD EPYC)."]}